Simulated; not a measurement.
{"formula": "AgCd2InS4", "space_group": "Cm", "property": "relaxed structure and formation energy", "method": {"name": "r²SCAN+rVV10", "program": "dft", "known_error": "On compounds with a large volume per atom in our tests, it missed measured formation enthalpies by 0.06 eV per atom and volumes by 1.7% on average. Its competing phases and elements may have used any of our builds. Put on one zero, their energies agreed within 0.13 meV per atom in nine of ten, but about one magnetic run in fifty ended in another state."}, "notes": ["A learned potential took the relaxation's first steps, and DFT finished it. No distortion of lower symmetry was looked for, except any that an order of spins or orbitals brings, so the crystal may be unstable against one.", "The hull is built from a list of measured and predicted phases of these elements, in the same method. Most of those were relaxed by a learned potential and then loosely by DFT, which in a few left the potential's cell as it was.", "In our tests the cohesive energies of 22 transition metals missed by 0.4 eV per atom on average, and a compound carries its elements' errors in proportion.", "A label such as Cd1 counts that element's sites, in the structure's order.", "Our list of phases has no other structure of this formula, so none was compared.", "The relaxed crystal is itself among the listed phases, one from the Materials Project.", "r²SCAN+rVV10 puts Cu's and Ag's filled d levels too high, so such a compound's gap is typically 0.6 to 1.1 eV too narrow, and can close."], "caution": "Some of these results are doubtful; see the notes after them.", "values": {"formation_energy_eV_per_atom": -0.646, "energy_above_hull_meV_per_atom": 27, "cohesive_energy_eV_per_atom": 3.24, "band_gap_eV": 0.57, "gap_is_direct": true, "least_direct_gap_eV": 0.57, "density_g_per_cm3": 4.85, "volume_Å3_per_atom": 24.65, "magnetic_order": "none", "dimensions_of_bonding": 3, "is_polar": true, "nearest_neighbours_Å": {"In–S": 2.42, "Cd–S": 2.48, "Ag–S": 2.51}, "neighbours": {"Ag": "4 S (1 at 2.51, 2 at 2.52 and 1 at 2.60 Å) [AgS₄ tetrahedron, angles 105 to 113°]", "Cd1 and Cd2": "4 S at 2.48 to 2.59 Å [CdS₄ tetrahedron, angles 106 to 114°]", "In": "4 S (1 at 2.42, 1 at 2.50 and 2 at 2.53 Å) [InS₄ tetrahedron, angles 104 to 113°]", "S1": "3 Cd at 2.48 Å and 1 Ag at 2.51 Å", "S2": "1 In at 2.42 Å, 1 Cd at 2.51 Å and 2 Ag at 2.52 Å", "S3": "1 In at 2.50 Å and 3 Cd (2 at 2.57 and 1 at 2.58 Å)", "S4": "2 In at 2.53 Å, 1 Cd at 2.59 Å and 1 Ag at 2.60 Å"}, "shortest_distances_of_other_pairs_Å": {"Ag–In": 3.93, "Cd–In": 3.94}, "lowest_mixture_of_other_formulas": [{"formula": "CdIn2S4", "space_group": "Fd-3m", "share_of_atoms": 0.438, "formation_energy_eV_per_atom": -0.819, "structure_is_from": "the Materials Project"}, {"formula": "CdS", "space_group": "P6_3mc", "share_of_atoms": 0.375, "formation_energy_eV_per_atom": -0.786, "structure_is_from": "the Materials Project"}, {"formula": "Ag2S", "space_group": "P2_1/c", "share_of_atoms": 0.188, "formation_energy_eV_per_atom": -0.107, "structure_is_from": "the Materials Project"}], "energy_above_that_mixture_meV_per_atom": 27}, "structure": {"cell": {"a": 15.053, "b": 4.11, "c": 7.151, "beta": 116.96}, "sites": [["Ag", "2a", 0, 0, 0], ["Cd", "2a", 0.2413, 0, 0.5728], ["Cd", "2a", 0.7507, 0, 0.0965], ["In", "2a", 0.4919, 0, 0.5238], ["S", "2a", 0.1868, 0, 0.1893], ["S", "2a", 0.4279, 0, 0.7795], ["S", "2a", 0.6784, 0, 0.6935], ["S", "2a", 0.9433, 0, 0.2934]], "relaxed_in": "r²SCAN+rVV10", "before_relaxation": {"source": "a calculated one from the Materials Project", "space_group": "Cm", "cell": {"a": 15.367, "b": 4.178, "c": 7.276, "beta": 117.56}, "sites": [["Ag", "2a", 0, 0, 0], ["Cd", "2a", 0.2515, 0, 0.5793], ["Cd", "2a", 0.747, 0, 0.0932], ["In", "2a", 0.4972, 0, 0.5115], ["S", "2a", 0.188, 0, 0.1915], ["S", "2a", 0.4378, 0, 0.7725], ["S", "2a", 0.6837, 0, 0.6897], ["S", "2a", 0.9415, 0, 0.2817]]}}, "notes_on_the_results": {"notes": ["With a gap as narrow as this crystal's, r²SCAN+rVV10 can put the wrong valley lowest, as it does in Ge.", "Through its 4 S, Ag shares corners with 2 Ag (Ag–S–Ag 109°), 6 Cd and 4 In. Through its 4 S, each Cd shares corners with 3 Ag, 6 Cd (Cd–S–Cd 106 to 112°) and 3 In. Through its 4 S, In shares corners with 4 Ag, 6 Cd and 2 In (In–S–In 109°).", "The formation energy is relative to fcc Ag, hcp Cd, fcc In and orthorhombic S₈.", "No moments survive from a start with parallel spins.", "The band gap is direct, at Γ."]}, "run_times": {"relaxation_and_ground_state": ["r²SCAN+rVV10 single point, 2 runs (8 atoms): 14 s (192 k-points) and 15 s (48 k-points, spin-polarised) on 4 vCPUs (AMD EPYC).", "r²SCAN+rVV10 relaxation (8 atoms, 96 k-points, 5 steps): 10 s on 16 vCPUs (AMD EPYC).", "r²SCAN+rVV10 single point with band energies (8 atoms, 135 k-points, bands at 204 k-points): 16 s on 16 vCPUs (AMD EPYC).", "r²SCAN+rVV10 single point with band energies (8 atoms, 135 k-points, bands at 5 k-points): 10 s on 4 vCPUs (AMD EPYC).", "Together these used 9.5 vCPU-minutes."]}}